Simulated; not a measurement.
{"formula": "FeF2", "space_group": "P2_1/c", "property": "relaxed structure and ground state", "method": {"name": "LDA", "program": "dft", "in_general": "The crystal is relaxed with density functional theory in a plane-wave PAW code, using LDA, the local density approximation, with spin. DFT starts from a learned potential's guess (PET-MAD or PET-OMat) where that lies near the starting structure, and from the starting structure too where the guess goes far. A few collinear magnetic orders are tried wherever a moment survives, and the relaxation keeps the starting symmetry unless such an order lowers it. All this is at 0 K, for perfectly ordered crystals, without zero-point energy, spin–orbit coupling, a Hubbard U or long-range dispersion forces.", "caveats": ["Its PAW files were made for PBE, and in tests two programs' LDA formation energies typically differed by 0.01 eV per atom, and by 0.02 in oxides."]}, "structure": {"cell": {"a": 5.429, "b": 4.868, "c": 5.68, "beta": 119.74}, "sites": [["Fe", "4e", 0.2266, 0.0116, 0.0178], ["F", "4e", 0.1069, 0.7496, 0.7147], ["F", "4e", 0.4016, 0.216, 0.8149]], "relaxed_in": "LDA", "starting_structure": "a measured one from the Crystallography Open Database", "before_relaxation": {"space_group": "P4_2/mnm", "cell": {"a": 4.695, "c": 3.31}, "sites": [["Fe", "2a", 0, 0, 0], ["F", "4f", 0.301, 0.301, 0]]}}, "values": {"volume_Å3_per_atom": 10.86, "density_g_per_cm3": 4.78, "formation_energy_eV_per_atom": -1.951, "band_gap_eV": 0.36, "least_direct_gap_eV": 0.46, "magnetic_order": "antiferromagnetic", "net_spin_moment_μB_per_formula_unit": 0.0, "largest_atomic_spin_moment_μB": 3.25}, "measured": ["The calculation began from the structure of COD 9007536 (Baur and Khan, Acta Crystallographica B, 1971, doi:10.1107/S0567740871005466)."], "notes_on_the_results": {"notes": ["Relaxed FeF₂: space group P2_1/c, 12 atoms in the primitive cell, 10.86 Å³ per atom, 4.78 g/cm³", "The crystal began in space group P4_2/mnm with 6 atoms in the primitive cell, and lost some of that symmetry.", "Neighbours: Fe has 6 F at 1.98 to 2.08 Å and 1 Fe at 2.37 Å [FeF₆ octahedron, angles 82 to 107°]. F1 has 3 Fe (1 at 1.98 and 2 at 2.00 Å). F2 has 3 Fe (1 at 1.98, 1 at 2.07 and 1 at 2.08 Å).", "Formation energy: −1.951 eV per atom, from hcp Fe (space group P6_3/mmc; LDA puts this form 160 meV per atom lower than bcc Fe) and F₂ molecules.", "Magnetism: antiferromagnetic, with no net moment. Spins are parallel out to 3.08 Å, and opposed in all of the Fe–Fe pairs at 3.67 Å and in all at 3.72 Å. The spins form alternating (001) layers, 2.5 Å apart. In the usual tetragonal axes of the undistorted crystal, they are (100) layers. The pairs that F bridges at over 140° are Fe–F–Fe at 3.82 Å (147°), all opposed. The moments within atomic spheres, whose radii are about 0.4 of each atom's shortest bond and so grow with it, are Fe ±3.25, F1 ±0.05 μB.", "This is the lowest state found from 16 collinear starts. On the structure to which parallel spins first relaxed, rougher runs with fewer k-points give the states these energies in meV per Fe, by the share of Fe–Fe pairs that are opposed: this order (none at 2.75 Å, all at 3.75 Å and none at 4.93 Å), −52; none at 2.75 Å, half at 3.75 Å and half at 4.93 Å, −40; none at 2.75 Å, half at 3.75 Å and 3/4 at 4.93 Å, −34; none at 2.75 Å, half at 3.75 Å and all at 4.93 Å, −28; parallel, 0; all at 2.75 Å, half at 3.75 Å and none at 4.93 Å, +220. With each relaxed and with the full k-points, this state lies 87 meV per Fe below parallel spins. The list leaves out further states, from +25 up.", "Parallel spins gain 72 meV per Fe by a distortion that changes the crystal's symmetry, to which an opposed order led, and the comparison allows for that.", "Band gap (LDA): 0.36 eV, indirect, from a point near k = (0.61, 0.24, −0.24) to the zone-boundary point k = (0, 0.5, 0). The least direct gap is 0.46 eV, at the zone-boundary point k = (0, 0.5, 0.5). Here k is in the reciprocal axes of the conventional cell."]}, "run_times": {"this_calculation": ["LDA single point, 24 runs: from 2 s (6 atoms, 252 k-points, light settings) to 39 s (24 atoms, 72 k-points, spin-polarised, light settings) on 4 vCPUs, summing to 3.2 min.", "LDA single point, 9 runs (spin-polarised): from 7 s (24 atoms, 128 k-points, light settings) to 63 s (24 atoms, 336 k-points) on 16 vCPUs, summing to 2.9 min.", "LDA relaxation, 3 runs (6 atoms, spin-polarised): from 19 s (576 k-points, 4 steps) to 41 s (576 k-points, 6 steps) on 4 vCPUs (AMD EPYC), summing to 95 s.", "LDA relaxation, 4 runs (24 atoms, spin-polarised): from 90 s (144 k-points, 8 steps) to 2.2 min (150 k-points, 10 steps) on 16 vCPUs (AMD EPYC), summing to 7.5 min.", "LDA single point with band energies, 2 runs (12 atoms, 300 k-points, spin-polarised): 14 s (bands at 84 k-points) and 31 s (bands at 490 k-points) on 16 vCPUs (AMD EPYC).", "Together these used 3.3 vCPU-hours."]}}